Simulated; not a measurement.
{"formula": "Mg2CuAg", "space_group": "P4/mmm", "property": "electric field gradients and quadrupole couplings", "method": {"name": "r²SCAN", "program": "dft", "known_error": "In our tests on 74 crystals, 83 quadrupole couplings of various elements lay typically 10% from the measured ones, and within 25% four times in five, though small ones can be far off."}, "notes": ["The gradients are for atoms at rest. Vzz is the tensor's principal value of largest size. A coupling is the size of eQVzz/h, for the isotope's tabulated quadrupole moment Q (Stone, IAEA, INDC(NDS)-0833, 2021)."], "caution": "Some of these results are doubtful; see the notes after them.", "structure": {"cell": {"a": 3.187, "c": 6.54}, "sites": [["Mg", "2g", 0, 0, 0.2329], ["Cu", "1c", 0.5, 0.5, 0], ["Ag", "1d", 0.5, 0.5, 0.5]], "relaxed_in": "r²SCAN", "starting_structure": "a calculated one, made by putting other elements into a structure from the Materials Project or the Crystallography Open Database and relaxing it with the learned potential PET-OMat"}, "values": {"sites": {"Mg": {"Vzz_1e21_V_per_m2": 0.05, "asymmetry": 0.0, "isotope": "25Mg", "quadrupole_coupling_size_MHz": 0.222, "highest_NQR_line_MHz": 0.067}, "Cu": {"Vzz_1e21_V_per_m2": 0.6, "asymmetry": 0.0, "Vzz_axis": "along c", "isotope": "63Cu", "quadrupole_coupling_size_MHz": 3.17, "highest_NQR_line_MHz": 1.58}, "Ag": {"Vzz_1e21_V_per_m2": -0.33, "asymmetry": 0.0}}}, "ground_state": {"method": "r²SCAN", "program": "dft", "energy_above_hull_meV_per_atom": 30, "magnetic_order": "none"}, "notes_on_the_results": {"notes": ["By Löwdin's projections, Cu's d orbitals hold 9.87 electrons, and dxy + dx²−y² − (dxz + dyz)/2 − dz² is 0.00, with z along the axis of Vzz. These counts move charge from anions to cations, so they compare only between sites with like neighbours, and to about 0.03 electron. A positive imbalance makes Vzz more positive, but uneven p orbitals, which aren't counted, often outweigh it.", "At Mg and Ag, a coarser mesh of k-points may change the gradient by up to a quarter, or by 0.04 × 10²¹ V/m² where it is small."]}, "run_times": {"this_property": ["r²SCAN single point with electric field gradients (4 atoms, 15,000 k-points): 14 s on 16 vCPUs (AMD EPYC).", "r²SCAN single point with electric field gradients (4 atoms, 5,776 k-points): 18 s on 4 vCPUs (AMD EPYC).", "r²SCAN single point (4 atoms, 3,150 k-points): 18 s on 4 vCPUs (AMD EPYC).", "Together these used 6.1 vCPU-minutes."]}}